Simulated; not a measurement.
{"formula": "Mn4Co11Ge5", "space_group": "R-3m", "property": "magnetic moments under pressure", "method": {"name": "r²SCAN, from cells of slightly less and more volume with the shape and atoms relaxed, at 0 K", "program": "dft", "known_error": "In our tests of r²SCAN on three strongly magnetic metals, the net moment's fall with pressure was within 12% of the measured one in two of them, but three times too small in YFe₂, and in 29 crystals whose d ln m/d ln V was 1 or more, another meta-GGA found no magnetic order in half, and typically differed by a factor of two in the rest."}, "notes": ["The remaining notes are on the crystal's structure and ground state.", "r²SCAN puts the magnetic metals Cr, Fe and Co too low in energy beside many of their compounds, so one that has been made can seem unstable, most of all where that element is among its competing phases.", "r²SCAN can give a metal moments that are too large, or that the real one lacks, and can choose the wrong order."], "caution": "Some of these results are doubtful; see the notes after them.", "values": {"log_moment_slope_with_log_volume": 0.76, "hydrostatic_bulk_modulus_GPa": 189}, "structure": {"cell": {"a": 4.024, "c": 49.3}, "sites": [["Mn", "6c", 0, 0, 0.1999], ["Mn", "6c", 0, 0, 0.4], ["Co", "3a", 0, 0, 0], ["Co", "6c", 0, 0, 0.0487], ["Co", "6c", 0, 0, 0.1501], ["Co", "6c", 0, 0, 0.2499], ["Co", "6c", 0, 0, 0.3489], ["Co", "6c", 0, 0, 0.45], ["Ge", "3b", 0, 0, 0.5], ["Ge", "6c", 0, 0, 0.1001], ["Ge", "6c", 0, 0, 0.2989]], "relaxed_in": "r²SCAN", "starting_structure": "a calculated one from the Materials Project"}, "ground_state": {"method": "r²SCAN", "program": "dft", "energy_above_hull_meV_per_atom": 3, "magnetic_order": "ferromagnetic"}, "notes_on_the_results": {"notes": ["Those differ slightly, which adds to the error of any difference between the runs, and can by itself fail a check.", "With 2% less and more volume (steps of 0.02 in ln V), and the shape and atoms relaxed, in the same magnetic order, the pressure changes by +3.98 and −3.58 GPa, which is a bulk modulus of 189 GPa. Each 1% of volume changes a by 0.33% and c by 0.34%.", "The integral of the spin density's size, which is 1.46 μB per atom, changes by −1.54% when squeezed and by +1.49% when stretched, so d ln m/d ln V is 0.76. The net moment changes by −0.382 and +0.370 μB per formula unit.", "Its elastic constants didn't settle whether the structure is mechanically stable, and these results are for it with its symmetry kept."]}, "run_times": {"this_property": ["r²SCAN relaxation in a fixed cell, 4 runs (20 atoms, 400 k-points, spin-polarised): from 42 s (2 steps) to 1.8 min (4 steps) on 16 vCPUs (AMD EPYC), summing to 5.0 min.", "r²SCAN relaxation in a fixed cell (20 atoms, 400 k-points, spin-polarised, 3 steps): 3.0 min on 16 vCPUs (AMD EPYC).", "Together these used 2.1 vCPU-hours."]}}